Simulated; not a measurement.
{"formula": "ZrTi5Fe6", "space_group": "Cmmm", "property": "relaxed structure and formation energy", "method": {"name": "r²SCAN", "program": "dft", "known_error": "On alloys and other crystals with few anions or none in our tests, it missed measured formation enthalpies by 0.05 eV per atom and volumes by 1.5% on average. Its competing phases and elements may have used any of our builds. Put on one zero, their energies agreed within 0.13 meV per atom in nine of ten, but about one magnetic run in fifty ended in another state."}, "notes": ["A learned potential took the relaxation's first steps, and DFT finished it. No distortion of lower symmetry was looked for, except any that an order of spins or orbitals brings, so the crystal may be unstable against one.", "The hull is built from a list of measured and predicted phases of these elements, in the same method. Most of those were relaxed by a learned potential and then loosely by DFT, which in a few left the potential's cell as it was.", "In our tests the cohesive energies of 22 transition metals missed by 0.4 eV per atom on average, and a compound carries its elements' errors in proportion.", "The states at the Fermi level are averaged over about 0.1 eV.", "A label such as Ti1 counts that element's sites, in the structure's order.", "Our list of phases has no other structure of this formula, so none was compared.", "r²SCAN puts the magnetic metals Cr, Fe and Co too low in energy beside many of their compounds, so one that has been made can seem unstable, most of all where that element is among its competing phases. In our tests, the formation energies of CoSb, Co₂P, Zr₂Co, HfCo₂, FeGe, FeSi and Cr₃Si lay about 0.1 to 0.2 eV per atom above measured ones, but those of Pt's alloys with Cr or Fe (CrPt₃, FePt, FePt₃ and Fe₃Pt) lay about as far below."], "values": {"formation_energy_eV_per_atom": -0.157, "energy_above_hull_meV_per_atom": 58, "cohesive_energy_eV_per_atom": 4.92, "band_gap_eV": 0.0, "states_at_fermi_level_per_eV_per_atom": 0.19, "unenhanced_sommerfeld_coefficient_mJ_per_K2_per_mol_of_atoms": 0.44, "density_g_per_cm3": 6.98, "volume_Å3_per_atom": 13.2, "magnetic_order": "none", "dimensions_of_bonding": 3, "is_polar": false, "nearest_neighbours_Å": {"Ti–Fe": 2.53, "Zr–Fe": 2.61}, "neighbours": {"Zr": "8 Fe (4 at 2.61 and 4 at 2.63 Å) and 6 Ti (2 at 2.98 and 4 at 3.01 Å)", "Ti1": "8 Fe (4 at 2.55 and 4 at 2.60 Å), 2 Zr at 2.98 Å and 4 Ti at 2.98 Å", "Ti2": "8 Fe (2 at 2.53, 4 at 2.59 and 2 at 2.65 Å), 4 Ti (2 at 2.91 and 2 at 2.98 Å) and 2 Zr at 3.01 Å", "Ti3": "8 Fe (2 at 2.53, 2 at 2.55 and 4 at 2.56 Å) and 6 Ti (2 at 2.97 and 4 at 2.98 Å)", "Fe1": "6 Ti (4 at 2.55 and 2 at 2.65 Å), 2 Zr at 2.61 Å and 6 Fe (1 at 2.87, 4 at 3.01 and 1 at 3.08 Å)", "Fe2": "7 Ti at 2.53 to 2.60 Å, 1 Zr at 2.63 Å and 6 Fe at 2.92 to 3.03 Å"}, "lowest_mixture_of_other_formulas": [{"formula": "TiFe", "space_group": "Pm-3m", "share_of_atoms": 0.833, "formation_energy_eV_per_atom": -0.228, "structure_is_from": "the Materials Project"}, {"formula": "ZrFe2", "space_group": "Fd-3m", "share_of_atoms": 0.125, "formation_energy_eV_per_atom": -0.199, "structure_is_from": "the Materials Project"}, {"formula": "Zr", "share_of_atoms": 0.042}], "energy_above_that_mixture_meV_per_atom": 58}, "structure": {"cell": {"a": 4.208, "b": 12.637, "c": 5.956}, "sites": [["Zr", "2a", 0, 0, 0], ["Ti", "2d", 0, 0, 0.5], ["Ti", "4i", 0, 0.3298, 0], ["Ti", "4j", 0, 0.3331, 0.5], ["Fe", "4l", 0, 0.5, 0.2588], ["Fe", "8n", 0, 0.1698, 0.2543]], "relaxed_in": "r²SCAN", "before_relaxation": {"source": "a calculated one from the Alexandria database", "space_group": "Cmmm", "cell": {"a": 4.233, "b": 12.707, "c": 5.975}, "sites": [["Zr", "2a", 0, 0, 0], ["Ti", "2d", 0, 0, 0.5], ["Ti", "4i", 0, 0.3298, 0], ["Ti", "4j", 0, 0.333, 0.5], ["Fe", "4l", 0, 0.5, 0.2595], ["Fe", "8n", 0, 0.1701, 0.2546]]}}, "notes_on_the_results": {"notes": ["The formation energy is relative to ω-Zr (lower in r²SCAN than its usual form), ω-Ti (lower in r²SCAN than its usual form) and ferromagnetic bcc Fe.", "This is the lowest state found from 15 collinear starts. With the two compared states relaxed and with the full k-points, the best magnetic state is ferrimagnetic, with moments of up to 2.0 μB, and lies 5.1 meV per Fe higher."]}, "run_times": {"relaxation_and_ground_state": ["The learned potential PET-OMat, first guess at the structure, which DFT may not use (12 atoms): 8 s on 4 vCPUs (AMD EPYC).", "r²SCAN single point, 3 runs (12 atoms): from 13 s (320 k-points, light settings) to 33 s (72 k-points, spin-polarised) on 4 vCPUs (AMD EPYC), summing to 67 s.", "r²SCAN single point, 16 runs (spin-polarised): from 10 s (12 atoms, 320 k-points, light settings) to 36 s (12 atoms, 270 k-points, light settings) on 16 vCPUs (AMD EPYC), summing to 5.9 min.", "r²SCAN relaxation, 4 runs (12 atoms): from 10 s (270 k-points, 4 steps) to 40 s (540 k-points, spin-polarised, 6 steps) on 16 vCPUs, summing to 90 s.", "r²SCAN single point (12 atoms, 270 k-points, spin-polarised, light settings): 24 s on 16 vCPUs (AMD EPYC).", "r²SCAN single point with band energies (12 atoms, 320 k-points, bands at 244 k-points): 14 s on 16 vCPUs (AMD EPYC).", "Together these used 2.2 vCPU-hours."]}}